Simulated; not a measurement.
{"formula": "CsAlP2Se3S4", "space_group": "C2", "property": "effective masses", "method": {"name": "r²SCAN+rVV10 without spin–orbit coupling or phonons, as the bare bands' conductivity masses, averaged over each edge's carriers at 300 K", "program": "The DFT code and BoltzTraP2 26.3.1", "known_error": "In our tests against HSE06 with spin–orbit coupling, r²SCAN's mean masses were 8% off for the electrons of 12 semiconductors and 13% off for the holes of nine, which were mostly too light."}, "notes": ["A carrier's mass is the harmonic mean over directions.", "The distance to the next band is the least at one k-point, among the states within 0.1 eV of the edge.", "Coordinates of k are in the reciprocal axes of the conventional cell.", "The remaining notes are on the crystal's structure and ground state.", "The gap in r²SCAN+rVV10 is typically 20 to 30% too narrow, by our tests."], "values": {"electron_mass_mₑ": 1.2, "electron_masses_by_direction_mₑ": {"at 15° from the normal to the bc plane": 0.68, "along b": 1.3, "at 15° from c": 3.0}, "electron_density_of_states_mass_mₑ": 1.7, "effective_density_of_conduction_states_at_300_K_per_cm3": 5.5e+19, "conduction_bottom_at": "Γ", "distance_to_the_next_conduction_band_eV": 0.31, "hole_mass_mₑ": 2.4, "hole_masses_by_direction_mₑ": {"at 13° from c": 2.0, "along b": 2.2, "at 13° from the normal to the bc plane": 3.1}, "hole_density_of_states_mass_mₑ": 3.3, "effective_density_of_valence_states_at_300_K_per_cm3": 1.5e+20, "valence_top_at": "near k = (0, 0.33, 0)", "distance_to_the_next_valence_band_eV": 0.14}, "structure": {"cell": {"a": 8.81, "b": 9.847, "c": 6.853, "beta": 94.33}, "sites": [["Cs", "2a", 0, 0, 0], ["Al", "2b", 0, 0.6127, 0.5], ["P", "4c", 0.2035, 0.2552, 0.5756], ["Se", "2b", 0, 0.1139, 0.5], ["Se", "4c", 0.1334, 0.4351, 0.729], ["S", "4c", 0.1658, 0.6346, 0.2381], ["S", "4c", 0.174, 0.7795, 0.6598]], "relaxed_in": "r²SCAN+rVV10", "starting_structure": "a calculated one from the Open Quantum Materials Database"}, "ground_state": {"method": "r²SCAN+rVV10", "program": "dft", "energy_above_hull_meV_per_atom": 3, "magnetic_order": "none"}, "run_times": {"this_property": ["r²SCAN+rVV10 single point with band energies, 6 runs (11 atoms, 36 k-points): from 15 s (bands at 56 k-points) to 37 s (bands at 320 k-points) on 16 vCPUs (Intel Xeon), summing to 2.5 min.", "r²SCAN+rVV10 single point with band energies (11 atoms, 36 k-points, bands at 1 k-point): 18 s on 4 vCPUs (Intel Xeon).", "BoltzTraP2, band interpolation and Boltzmann transport (11 atoms, 6 bands, 638 irreducible k-points): 21 s on 4 vCPUs (AMD EPYC).", "Together these used 43 vCPU-minutes."]}}